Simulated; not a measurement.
{"formula": "Gd", "space_group": "P6_3/mmc", "property": "altermagnetism and spin splitting", "method": {"name": "r²SCAN", "program": "dft", "known_error": "Its classing of a given order agreed with a second analysis for all 137 antiferromagnets in our tests, and r²SCAN overstated the largest splitting by 40% in the one metal that we set against photoemission (Yang et al., arXiv:2405.12575)."}, "notes": ["These values belong to the calculated collinear order, which may well not be the real one, and another order would have others.", "The remaining notes are on the crystal's structure and ground state.", "r²SCAN can choose the wrong magnetic order in a metal."], "caution": "The crystal's structure or ground state is in some doubt; see the notes after the results.", "values": {"is_altermagnet": true, "largest_spin_moment_within_a_sphere_μB": 7.7, "wave_type": "g", "mean_splitting_in_the_top_1_eV_of_filled_states_eV": 0.031, "mean_splitting_in_the_bottom_1_eV_of_empty_states_eV": 0.031, "largest_splitting_in_those_filled_states_eV": 0.162, "largest_spin_polarisation_of_a_current_percent": 0, "is_clearly_below_other_sorts_of_order": null, "best_other_order_less_best_altermagnet_meV_per_magnetic_atom": 9.2}, "measured": ["Measured on Gd (phase not stated): ordered moment 7 μB (for Gd, 4.2 K, neutron diffraction)."], "structure": {"cell": {"a": 3.664, "c": 11.835}, "sites": [["Gd", "2a", 0, 0, 0], ["Gd", "2c", "1/3", "2/3", 0.25]], "relaxed_in": "r²SCAN", "starting_structure": "a calculated one from the Materials Project"}, "ground_state": {"method": "r²SCAN", "program": "dft", "energy_above_hull_meV_per_atom": 32, "magnetic_order": "antiferromagnetic"}, "notes_on_the_results": {"notes": ["In the calculated order, spins are opposed in half of the Gd1–Gd2 pairs at 3.64 Å and in none of the Gd1–Gd1 pairs at 3.66 Å. An element's sites are numbered as they come in the structure. The real crystal's pattern can be another.", "It is an altermagnet, of g-wave type. No translation or inversion takes one spin's atoms to the other's, but a sixfold screw rotation does. So the two spins' bands are split, with a sign that changes across four surfaces through Γ. Of the orders that were searched, the best that isn't an altermagnet lies 10 meV per Gd higher. An order that alternates from cell to cell is no altermagnet. For each of the 3 distinct ways to double the cell, the one that is most like this order was also run, with no atom moved from this order's own relaxed structure. The lowest of those, which alternates across the (001) planes, lies 9.2 meV per Gd higher. The energy that is given for the best other order counts the lowest of the doubled cells too.", "The splittings leave out spin–orbit coupling, and are between each band and the same band of the other spin at its k-point. A mean splitting is over a mesh of 1,009 k-points that is skewed to keep off the planes where symmetry allows no splitting. The largest splitting found in the top 1 eV of the filled states is 0.16 eV, between −0.68 and −0.52 eV from the Fermi level, at a point near k = (0.31, 0.22, 0.23). Bands are paired in order of energy, which understates a splitting where they cross. By its symmetry, a current is unpolarised in every direction. Here k is in the reciprocal axes of the conventional cell.", "The remaining notes are on the crystal's structure and ground state.", "Another structure of this formula, a measured one (COD 9010991) in space group P6_3/mmc too but with its atoms arranged differently, lies 32 meV per atom below the crystal.", "A non-collinear magnetic order, of which none was calculated, is likely to be lower.", "In its magnetic order, a distortion shifts atoms by up to 0.05 Å, which is averaged out in the structure that is given."]}, "run_times": {"this_property": ["r²SCAN single point with band energies (4 atoms, 1,944 k-points, bands at 504 k-points, spin-polarised): 37 s on 16 vCPUs (AMD EPYC).", "r²SCAN single point, 3 runs (spin-polarised): from 24 s (4 atoms, 400 k-points) to 75 s (8 atoms, 200 k-points) on 4 vCPUs (AMD EPYC), summing to 2.2 min.", "r²SCAN single point (8 atoms, 200 k-points, spin-polarised): 34 s on 16 vCPUs (AMD EPYC).", "Together these used 28 vCPU-minutes."]}}